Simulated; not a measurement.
{"formula": "C6H7K2NO9S", "space_group": "P-1", "property": "orbital make-up of the electronic states", "method": {"name": "r²SCAN+rVV10, with Löwdin's projections of the states", "program": "our DFT code", "known_error": "In our tests on 61 crystals, our DFT code and VASP agreed within 0.05 eV on a centre and 1 point on a share nine times in ten, but another choice of orbitals often changes a share by 10 to 60% of itself, and typically moves a centre by 0.1 eV, or by 0.3 for an early metal's d and 0.7 for a metal's p."}, "notes": ["Our DFT code projects the states on free atoms' orbitals, made orthogonal by Löwdin's method, and our own script averages over energy, so counts and shares are approximate.", "A shell's centre is the mean energy of the middle 80% of its filled states, over all its element's atoms, and its marks are the means around their 10% and 90% points. Its count includes its share of the bonds, so a formally empty shell has one too.", "What a shell has below the lowest energy that is counted, as in the 2s bands of N, O and F, is left out, so its count can be short.", "Energies are from the valence-band top, and states are counted down to −12 eV, or −17 for K 3p. A shell may have gaps between its marks, so its centre is a mean and needn't be a level. Weight in a distant band can pull a mark far out, and the centre too.", "The shares of the highest filled and the lowest empty state are means over any states that are degenerate with them. Those within 0.3 eV can differ, since a flatter band nearby can outweigh that state.", "The rest of the states lies in shells that aren't named, such as most elements' outer s, or in no orbital, as between the atoms. Most metals' empty p shells aren't projected on, so their neighbours' counts and shares take in part of that weight.", "The remaining notes are on the crystal's structure and ground state.", "The gap in r²SCAN+rVV10 is typically 20 to 30% too narrow, by our tests."], "values": {"filled_shells": {"K 3p": {"electrons_per_atom": 6.0, "centre_eV": -11.9, "lower_mark_eV": -12.1, "upper_mark_eV": -11.7}, "C 2p": {"electrons_per_atom": 2.6, "centre_eV": -5.1, "lower_mark_eV": -9.7, "upper_mark_eV": -0.9}, "O 2p": {"electrons_per_atom": 4.7, "centre_eV": -3.96, "lower_mark_eV": -8.1, "upper_mark_eV": -1.5}, "N 2p": {"electrons_per_atom": 1.9, "centre_eV": -8.08, "lower_mark_eV": -8.9, "upper_mark_eV": -6.0}, "H 1s": {"electrons_per_atom": 0.5, "centre_eV": -6.51, "lower_mark_eV": -9.3, "upper_mark_eV": -3.9}, "S 3p": {"electrons_per_atom": 1.3, "centre_eV": -7.12, "lower_mark_eV": -9.9, "upper_mark_eV": -4.3}}, "shares_within_0.3_eV_of_the_valence_band_top_percent": {"C 2p": 53, "O 2p": 42, "N 2p": 2, "the rest": 2}, "shares_within_0.3_eV_of_the_conduction_band_bottom_percent": {"O 2p": 43, "C 2p": 27, "N 2p": 26, "the rest": 3}, "shares_of_the_highest_filled_state_percent": {"C 2p": 54, "O 2p": 41, "N 2p": 2, "the rest": 2}, "shares_of_the_lowest_empty_state_percent": {"O 2p": 44, "C 2p": 26, "N 2p": 26, "the rest": 3}}, "structure": {"cell": {"a": 6.906, "b": 7.328, "c": 12.307, "alpha": 105.8, "beta": 92.28, "gamma": 97.17}, "sites": [["K", "2i", 0.0765, 0.3024, 0.3629], ["K", "2i", 0.3074, 0.8145, 0.3608], ["C", "2i", 0.2332, 0.6599, 0.0278], ["C", "2i", 0.249, 0.7437, 0.9411], ["C", "2i", 0.2455, 0.4634, 0.0071], ["C", "2i", 0.2772, 0.6368, 0.8285], ["C", "2i", 0.2796, 0.3525, 0.8989], ["C", "2i", 0.2978, 0.4392, 0.8139], ["O", "2i", 0.0494, 0.3416, 0.5945], ["O", "2i", 0.0832, 0.0644, 0.6606], ["O", "2i", 0.2084, 0.4747, 0.1933], ["O", "2i", 0.2158, 0.198, 0.0719], ["O", "2i", 0.2842, 0.7119, 0.7464], ["O", "2i", 0.299, 0.1427, 0.5211], ["O", "2i", 0.3514, 0.3374, 0.7093], ["O", "2i", 0.3423, 0.6138, 0.5198], ["O", "2i", 0.3614, 0.0801, 0.2507], ["N", "2i", 0.2232, 0.3756, 0.0946], ["H", "2i", 0.2081, 0.7433, 0.1118], ["H", "2i", 0.2357, 0.894, 0.9556], ["H", "2i", 0.2948, 0.2026, 0.8834], ["H", "2i", 0.3227, 0.6257, 0.5999], ["H", "2i", 0.302, 0.1082, 0.1849], ["H", "2i", 0.4817, 0.6507, 0.519], ["H", "2i", 0.5022, 0.861, 0.7465], ["S", "2i", 0.1794, 0.2105, 0.6144]], "relaxed_in": "r²SCAN+rVV10", "starting_structure": "a measured one from the Crystallography Open Database"}, "ground_state": {"method": "r²SCAN+rVV10", "program": "our DFT code", "energy_above_hull_meV_per_atom": 279, "magnetic_order": "none"}, "notes_on_the_results": {"notes": ["The highest energy at which K 3p holds most of the states is −11.79 eV, and the next band begins 0.25 eV above that."]}, "run_times": {"this_property": ["Our DFT code, r²SCAN+rVV10 single point with density of states (52 atoms, 48 k-points, 320-point k-mesh for the density of states): 2.6 min on 16 vCPUs (AMD EPYC)."]}}